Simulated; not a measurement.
{"series": "Crystals in I4_1md with 2 Ge, 2 La and 2 X in the primitive cell: Hall coefficients", "what_changes": "the element X, and at times its site or the structure's type", "about": "These values are gathered from the members' own records, and the series may have further members that aren't given here. A pair of members is compared in the methods that have both. The methods disagree on it if two put it in opposite orders, each by more than any stated margin, and it's otherwise too close to tell if one is within that margin. Signs are counted likewise. A percentage is null where the mean size is within the margin. Agreement between methods doesn't show that they're right.", "quantities": [{"quantity": "the mean weak-field Hall coefficient at 295 K, for equal mean free paths, in 1e-10 m³/C", "methods_and_checks": ["Plane-wave PAW DFT, on perfect crystals at zero pressure, some of which may really be disordered, or stable only at another pressure or temperature. The main method is r²SCAN. Every method takes the main one's 0 K lattice. The transport is semiclassical, and the scattering isn't calculated: all states are assumed to have equal paths. The mean is a third of the Hall tensor's trace, and is negative for electrons. Our Hall coefficients missed their lab check, which was fixed beforehand for equal paths. In 15 nonmagnetic compounds at room temperature, two of them silicides and none an aluminide, the main method's differed from the measured ones by a median 59%, with one sign wrong, and 5 of 14 elements' signs were wrong too. For equal times the compounds' differed by 57%, with no sign wrong. With the phonons' own scattering they differed by 39%, with no sign wrong, in the 14 that gave a value. Most of the measurements are of films or were read off figures, and three doubtful ones were left out. Other studies of three of our worst misses, which we looked for only afterwards, differ from those used by up to tenfold and lie nearer to ours, so these figures may overstate our errors up to twofold."], "members": [{"member": "LaAlGe (I4_1md)", "note": "In HSE06 its Fermi surface is small, so a slight shift of its bands or slight doping could change these values greatly. In HSE06 the program found a gap on its coarse mesh, and warned that it may be false. In r²SCAN its bands' parts of the mean Hall coefficient for equal paths nearly cancel, so unequal scattering could change even its sign.", "r²SCAN": 0.536, "PBEsol": -6.3, "LAK": 3.21, "HSE06": -21.9, "r²SCAN with spin–orbit coupling": -1.15}, {"member": "LaIrGe (I4_1md)", "note": "In HSE06 the program warned of a possible lower state, with a gap or unpaired spins, though true metals can get that warning too. None was searched for. In r²SCAN its bands' parts of the mean Hall coefficient for equal paths nearly cancel, so unequal scattering could change even its sign.", "r²SCAN": 1.97, "PBEsol": -0.717, "LAK": 3.1, "HSE06": 0.327, "r²SCAN with spin–orbit coupling": 4.5}, {"member": "LaPtGe (I4_1md)", "note": "In HSE06 the program warned of a possible lower state, with a gap or unpaired spins, though true metals can get that warning too. None was searched for.", "r²SCAN": 2.13, "PBEsol": 2.09, "LAK": 2.23, "HSE06": 2.32, "r²SCAN with spin–orbit coupling": 1.49}], "agreement": {"margin": 0.05, "all methods": {"on_each_member's_sign": {"agree": 1, "disagree": 2}, "on_each_pair's_order": {"agree": 0, "disagree": 3}}, "PBEsol against r²SCAN": {"on_each_member's_sign": {"agree": 1, "disagree": 2}, "on_each_pair's_order": {"agree": 3, "disagree": 0}, "mean_difference": -3.19, "mean_absolute_difference_as_percent_of_the_mean_size": 206.3, "mean_absolute_difference_in_changes_between_members_as_percent_of_their_mean_size": 426.3}, "LAK against r²SCAN": {"on_each_member's_sign": {"agree": 3, "disagree": 0}, "on_each_pair's_order": {"agree": 0, "disagree": 3}, "mean_difference": 1.3, "mean_absolute_difference_as_percent_of_the_mean_size": 84.2, "mean_absolute_difference_in_changes_between_members_as_percent_of_their_mean_size": 161.5}, "HSE06 against r²SCAN": {"on_each_member's_sign": {"agree": 2, "disagree": 1}, "on_each_pair's_order": {"agree": 3, "disagree": 0}, "mean_difference": -7.96, "mean_absolute_difference_as_percent_of_the_mean_size": 523.5, "mean_absolute_difference_in_changes_between_members_as_percent_of_their_mean_size": 1419.4}, "r²SCAN with spin–orbit coupling against r²SCAN": {"on_each_member's_sign": {"agree": 2, "disagree": 1}, "on_each_pair's_order": {"agree": 2, "disagree": 1}, "mean_difference": 0.068, "mean_absolute_difference_as_percent_of_the_mean_size": 104.7, "mean_absolute_difference_in_changes_between_members_as_percent_of_their_mean_size": 264.5}}}, {"quantity": "the mean weak-field Hall coefficient at 295 K, for equal relaxation times, in 1e-10 m³/C", "methods_and_checks": ["Plane-wave PAW DFT, on perfect crystals at zero pressure, some of which may really be disordered, or stable only at another pressure or temperature. The main method is r²SCAN. Every method takes the main one's 0 K lattice. The transport is semiclassical, and the scattering isn't calculated: all states are assumed to have equal times. The mean is a third of the Hall tensor's trace, and is negative for electrons. Our Hall coefficients missed their lab check, which was fixed beforehand for equal paths. In 15 nonmagnetic compounds at room temperature, two of them silicides and none an aluminide, the main method's differed from the measured ones by a median 59%, with one sign wrong, and 5 of 14 elements' signs were wrong too. For equal times the compounds' differed by 57%, with no sign wrong. With the phonons' own scattering they differed by 39%, with no sign wrong, in the 14 that gave a value. Most of the measurements are of films or were read off figures, and three doubtful ones were left out. Other studies of three of our worst misses, which we looked for only afterwards, differ from those used by up to tenfold and lie nearer to ours, so these figures may overstate our errors up to twofold."], "members": [{"member": "LaAlGe (I4_1md)", "note": "In HSE06 its Fermi surface is small, so a slight shift of its bands or slight doping could change these values greatly. In HSE06 the program found a gap on its coarse mesh, and warned that it may be false. In r²SCAN its bands' parts of the mean Hall coefficient for equal paths nearly cancel, so unequal scattering could change even its sign.", "r²SCAN": 23.6, "PBEsol": 17.8, "LAK": 23.8, "HSE06": -1.12, "r²SCAN with spin–orbit coupling": 31.5}, {"member": "LaIrGe (I4_1md)", "note": "In HSE06 the program warned of a possible lower state, with a gap or unpaired spins, though true metals can get that warning too. None was searched for. In r²SCAN its bands' parts of the mean Hall coefficient for equal paths nearly cancel, so unequal scattering could change even its sign.", "r²SCAN": 3.08, "PBEsol": 2.47, "LAK": 3.69, "HSE06": 2.92, "r²SCAN with spin–orbit coupling": 3.22}, {"member": "LaPtGe (I4_1md)", "note": "In HSE06 the program warned of a possible lower state, with a gap or unpaired spins, though true metals can get that warning too. None was searched for.", "r²SCAN": 3.13, "PBEsol": 2.86, "LAK": 3.02, "HSE06": 3.14, "r²SCAN with spin–orbit coupling": 2.17}], "agreement": {"margin": 0.05, "all methods": {"on_each_member's_sign": {"agree": 2, "disagree": 1}, "on_each_pair's_order": {"agree": 0, "disagree": 3}}, "PBEsol against r²SCAN": {"on_each_member's_sign": {"agree": 3, "disagree": 0}, "on_each_pair's_order": {"agree": 2, "disagree": 0, "too_close_to_tell": 1}, "mean_difference": -2.23, "mean_absolute_difference_as_percent_of_the_mean_size": 22.4, "mean_absolute_difference_in_changes_between_members_as_percent_of_their_mean_size": 26.9}, "LAK against r²SCAN": {"on_each_member's_sign": {"agree": 3, "disagree": 0}, "on_each_pair's_order": {"agree": 2, "disagree": 0, "too_close_to_tell": 1}, "mean_difference": 0.233, "mean_absolute_difference_as_percent_of_the_mean_size": 3.1, "mean_absolute_difference_in_changes_between_members_as_percent_of_their_mean_size": 3.5}, "HSE06 against r²SCAN": {"on_each_member's_sign": {"agree": 2, "disagree": 1}, "on_each_pair's_order": {"agree": 0, "disagree": 2, "too_close_to_tell": 1}, "mean_difference": -8.29, "mean_absolute_difference_as_percent_of_the_mean_size": 83.5, "mean_absolute_difference_in_changes_between_members_as_percent_of_their_mean_size": 120.5}, "r²SCAN with spin–orbit coupling against r²SCAN": {"on_each_member's_sign": {"agree": 3, "disagree": 0}, "on_each_pair's_order": {"agree": 2, "disagree": 0, "too_close_to_tell": 1}, "mean_difference": 2.36, "mean_absolute_difference_as_percent_of_the_mean_size": 30.2, "mean_absolute_difference_in_changes_between_members_as_percent_of_their_mean_size": 43.2}}}, {"quantity": "the transverse magnetoresistance at 295 K, in 10 T and for a path of 10 nm, in %", "methods_and_checks": ["Plane-wave PAW DFT, on perfect crystals at zero pressure, some of which may really be disordered, or stable only at another pressure or temperature. The main method is r²SCAN. Every method takes the main one's 0 K lattice. The transport is semiclassical, and the scattering isn't calculated: all states are assumed to have equal paths. It's a mean over three axes at right angles, and has no lab check."], "members": [{"member": "LaAlGe (I4_1md)", "note": "In HSE06 its Fermi surface is small, so a slight shift of its bands or slight doping could change these values greatly. In HSE06 the program found a gap on its coarse mesh, and warned that it may be false.", "r²SCAN": 11.0, "PBEsol": 8.8, "LAK": 12.0, "HSE06": 14.0, "r²SCAN with spin–orbit coupling": 10.0}, {"member": "LaIrGe (I4_1md)", "note": "In HSE06 the program warned of a possible lower state, with a gap or unpaired spins, though true metals can get that warning too. None was searched for.", "r²SCAN": 1.4, "PBEsol": 1.4, "LAK": 1.4, "HSE06": 1.5, "r²SCAN with spin–orbit coupling": 1.4}, {"member": "LaPtGe (I4_1md)", "note": "In HSE06 the program warned of a possible lower state, with a gap or unpaired spins, though true metals can get that warning too. None was searched for.", "r²SCAN": 1.4, "PBEsol": 1.4, "LAK": 1.4, "HSE06": 1.3, "r²SCAN with spin–orbit coupling": 1.4}], "agreement": {"margin": 0.01, "all methods": {"on_each_member's_sign": {"agree": 3, "disagree": 0}, "on_each_pair's_order": {"agree": 2, "disagree": 0, "too_close_to_tell": 1}}, "PBEsol against r²SCAN": {"on_each_member's_sign": {"agree": 3, "disagree": 0}, "on_each_pair's_order": {"agree": 2, "disagree": 0, "too_close_to_tell": 1}, "mean_difference": -0.733, "mean_absolute_difference_as_percent_of_the_mean_size": 15.9, "mean_absolute_difference_in_changes_between_members_as_percent_of_their_mean_size": 22.9}, "LAK against r²SCAN": {"on_each_member's_sign": {"agree": 3, "disagree": 0}, "on_each_pair's_order": {"agree": 2, "disagree": 0, "too_close_to_tell": 1}, "mean_difference": 0.333, "mean_absolute_difference_as_percent_of_the_mean_size": 7.2, "mean_absolute_difference_in_changes_between_members_as_percent_of_their_mean_size": 10.4}, "HSE06 against r²SCAN": {"on_each_member's_sign": {"agree": 3, "disagree": 0}, "on_each_pair's_order": {"agree": 2, "disagree": 0, "too_close_to_tell": 1}, "mean_difference": 1.0, "mean_absolute_difference_as_percent_of_the_mean_size": 23.2, "mean_absolute_difference_in_changes_between_members_as_percent_of_their_mean_size": 32.3}, "r²SCAN with spin–orbit coupling against r²SCAN": {"on_each_member's_sign": {"agree": 3, "disagree": 0}, "on_each_pair's_order": {"agree": 2, "disagree": 0, "too_close_to_tell": 1}, "mean_difference": -0.333, "mean_absolute_difference_as_percent_of_the_mean_size": 7.2, "mean_absolute_difference_in_changes_between_members_as_percent_of_their_mean_size": 10.4}}}]}